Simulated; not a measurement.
{"formula": "Rb2Rh2US6", "space_group": "C2/m", "property": "Bader charges", "method": {"name": "r²SCAN, with Bader's analysis of the density", "program": "our DFT code", "known_error": "In our tests on over 100 crystals, our DFT code's and VASP's mean charges of an element differed by 0.01 e in the median, and by about 0.3 e at most, in perchlorates, where our DFT code's match a calculation with all the electrons."}, "notes": ["A Bader charge is not an oxidation state: in a salt it's usually smaller, and in an alloy it also counts how the atoms share the space.", "Our own script averages the atoms' charges, and gives any maximum of the density on a bond between two like atoms of a non-metal or metalloid to those atoms.", "The values leave out spin–orbit coupling.", "The remaining notes are on the crystal's structure and ground state.", "A partly filled 5f shell has several states in r²SCAN, and a calculation can end in one that is up to 0.1 eV per atom above the lowest, with another gap and another ranking of the magnetic orders.", "The ground state's moments on uranium are the spins alone, without the orbital moments that spin–orbit coupling brings. The real moments on uranium, and their order, may be quite different, or they may vanish.", "r²SCAN puts the filled 5f levels of uranium too high and the empty ones too low, so the real gap may be much wider than r²SCAN's.", "The ground state's two gaps alone don't show whether spin–orbit coupling has inverted the bands.", "r²SCAN can choose the wrong magnetic order, or give one to a crystal that really has none."], "structure": {"cell": {"a": 6.161, "b": 10.976, "c": 8.132, "beta": 103.75}, "sites": [["Rb", "4g", 0, 0.1594, 0], ["Rh", "4h", 0, 0.3344, 0.5], ["U", "2c", 0, 0, 0.5], ["S", "4i", 0.315, 0, 0.3218], ["S", "8j", 0.235, 0.1835, 0.6747]], "relaxed_in": "r²SCAN", "starting_structure": "a calculated one from the Alexandria database"}, "values": {"mean_charges_e": {"Rb": 0.82, "Rh": 0.6, "U": 2.09, "S": -0.82}, "mean_basin_volumes_Å3": {"Rb": 27.4, "Rh": 14.3, "U": 19.0, "S": 26.1}}, "ground_state": {"method": "r²SCAN", "program": "our DFT code", "energy_above_hull_meV_per_atom": 13, "magnetic_order": "antiferromagnetic"}, "notes_on_the_results": {"notes": ["The basins leave out 3% of the cell, where the density is under 0.001 electrons per bohr³."]}, "run_times": {"this_property": ["Our DFT code, r²SCAN single point with Bader charges (22 atoms, 180 k-points, spin-polarised): 9.8 min on 16 vCPUs (Intel Xeon)."]}}